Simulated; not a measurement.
{"formula": "PdIn", "space_group": "Pm-3m", "property": "the elastic constants, and the bulk, shear and Young's moduli, in a hybrid", "method": {"name": "small strains in a hybrid, starting from the crystal as relaxed in PBE0", "program": "dft", "run_in": "PBE0", "as_run": ["The DFT code strained the relaxed crystal in PBE0. Its stresses are corrected for a coarse k-mesh by runs of r²SCAN. r²SCAN has next to no gap there, so a second coarse mesh checks that correction. With unscreened exchange a metal's shear constants may be further off."], "in_general": "The crystal is strained slightly along each independent direction, in the hybrid that relaxed it and its own magnetic order. Each cell's atoms are relaxed on a coarse k-mesh, and r²SCAN's change of stress on a fine one corrects for that, except in a magnetic or correlated insulator, or where a strain nearly closes r²SCAN's gap. The moduli are Hill's means at 0 K. The DFT code relaxes the crystal and each strained cell's atoms, and gives the stresses. Our own scripts combine them and fit the constants.", "caveats": ["Those differ slightly, which adds to the error of any difference between the runs, and can by itself fail a check."]}, "caution": "Some of these results are doubtful; see the notes after them.", "structure": {"cell": {"a": 3.269}, "sites": [["Pd", "1a", 0, 0, 0], ["In", "1b", 0.5, 0.5, 0.5]], "relaxed_in": "PBE0", "starting_structure": "a calculated one from the Materials Project"}, "values": {"bulk_modulus_in_GPa": 133, "shear_modulus_in_GPa": 38, "Young's_modulus_in_GPa": 104}, "notes_on_the_results": {"notes": ["The DFT code strained the relaxed crystal in PBE0. Its stresses are corrected for a coarse k-mesh by runs of r²SCAN. r²SCAN has next to no gap there, so a second coarse mesh checks that correction. With unscreened exchange a metal's shear constants may be further off.", "Elastic constants in GPa (atoms relaxed under strains of about 2%): C₁₁ = 158, C₁₂ = 120, C₄₄ = 60.1.", "A polycrystal, by Hill's mean: bulk modulus 133 GPa, shear modulus 38.0 GPa, Young's modulus 104 GPa, Poisson's ratio 0.37. The crystal is so anisotropic that the mean is only a rough guide, since Reuss's and Voigt's bounds put the shear modulus between 32.3 and 43.7 GPa.", "With 2,048 k-points on the coarse mesh in place of 1,372, the bulk and shear moduli are 133 and 37.1 GPa, and single strains' stiffnesses move by up to 18%.", "Held at PBE0's lattice and not its own, and with its atoms relaxed, r²SCAN gives a bulk modulus of 133 GPa and a shear modulus of 34.9 GPa."], "on_the_method": {"caveats": ["With 2,048 k-points on the coarse mesh in place of 1,372, the bulk and shear moduli are 133 and 37.1 GPa, and single strains' stiffnesses move by up to 18%."]}}, "run_times": {"this_calculation": ["r²SCAN relaxation in a fixed cell for the elastic constants (2 atoms, 25×25×25 k-mesh, 1 step): 7 s on 4 vCPUs (AMD EPYC).", "r²SCAN relaxation in a fixed cell for the elastic constants, 2 runs (2 atoms, 25×25×25 k-mesh, 1 step): 9 to 10 s each on 16 vCPUs (AMD EPYC).", "PBE0 relaxation in a fixed cell for the elastic constants, 2 runs (2 atoms, 1,372 k-points, 1 step): 38 to 39 s each on 16 vCPUs (AMD EPYC).", "r²SCAN single point for the elastic constants, 4 runs (2 atoms): from 5 s (1,372 k-points) to 6 s (2,048 k-points) on 4 vCPUs (AMD EPYC), summing to 22 s.", "r²SCAN single point for the elastic constants, 2 runs (2 atoms, 25×25×25 k-mesh): 20 to 21 s each on 4 vCPUs (AMD EPYC).", "PBE0 single point for the elastic constants, 2 runs (2 atoms, 2,048 k-points): 91 s to 3.5 min each on 16 vCPUs (AMD EPYC).", "Together these used 1.8 vCPU-hours."]}}